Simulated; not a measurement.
{"formula": "Ca4MnN4", "space_group": "P-1", "property": "band gap and magnetic moments under pressure", "method": {"name": "r²SCAN, from cells of slightly less and more volume with the shape and atoms relaxed, at 0 K", "program": "dft", "known_error": "In our tests of r²SCAN on nine mostly stiff crystals without moments, the gap's dE/d ln V was on average 1.0 eV from the measured one and its dE/dP 7 meV per GPa, though a soft crystal's error per GPa can be many times that, and those tests say nothing of a magnet's slopes."}, "notes": ["The remaining notes are on the crystal's structure and ground state.", "r²SCAN can choose the wrong magnetic order, or give one to a crystal that really has none."], "caution": "The crystal's structure or ground state is in some doubt; see the notes after the results.", "values": {"gap_slope_with_pressure_meV_per_GPa": -19.4, "gap_slope_with_log_volume_eV": 1.79, "least_direct_gap_slope_with_log_volume_eV": 1.93, "log_moment_slope_with_log_volume": 0.43, "hydrostatic_bulk_modulus_GPa": 92.3}, "structure": {"cell": {"a": 5.951, "b": 5.924, "c": 8.658, "alpha": 71.28, "beta": 78.81, "gamma": 68.78}, "sites": [["Ca", "2i", 0.2118, 0.434, 0.3351], ["Ca", "2i", 0.2311, 0.9564, 0.118], ["Ca", "2i", 0.2716, 0.5142, 0.9299], ["Ca", "2i", 0.2739, 0.7845, 0.5233], ["Mn", "2i", 0.2769, 0.1519, 0.7471], ["N", "2i", 0.0261, 0.2943, 0.8886], ["N", "2i", 0.0795, 0.1738, 0.5931], ["N", "2i", 0.4728, 0.3612, 0.6968], ["N", "2i", 0.4937, 0.8361, 0.8472]], "relaxed_in": "r²SCAN", "starting_structure": "a calculated one from the Materials Project"}, "ground_state": {"method": "r²SCAN", "program": "dft", "energy_above_hull_meV_per_atom": 73, "band_gap_eV": 0.34, "magnetic_order": "antiferromagnetic"}, "notes_on_the_results": {"notes": ["With 1% less and more volume (steps of 0.01 in ln V), and the shape and atoms relaxed, in the same magnetic order, the pressure changes by +0.95 and −0.90 GPa, which is a bulk modulus of 92.3 GPa. Each 1% of volume changes a by 0.31%, b by 0.26% and c by 0.49%, and the angles too.", "The r²SCAN gap changes by −18 meV when squeezed and by +18 meV when stretched, so dE/d ln V is 1.79 eV and dE/dP is −19.4 meV per GPa.", "The least direct gap changes by −19 meV when squeezed and by +20 meV when stretched, so its dE/d ln V is 1.93 eV and its dE/dP is −21.0 meV per GPa.", "The integral of the spin density's size, which is 0.36 μB per atom, changes by −0.43% when squeezed and by +0.44% when stretched, so d ln m/d ln V is 0.43.", "The remaining notes are on the crystal's structure and ground state.", "Another structure of this formula, one from the Materials Project in space group Pnma, lies 7 meV per atom below the crystal.", "Without a U, the gap in r²SCAN of a compound with moments on an open d shell can be several times too narrow."]}, "run_times": {"this_property": ["r²SCAN relaxation in a fixed cell, 11 runs (36 atoms, 84 k-points, spin-polarised): from 54 s (1 step) to 3.6 min (3 steps) on 16 vCPUs (Intel Xeon), summing to 25 min.", "r²SCAN single point with band energies, 3 runs (36 atoms, 84 k-points, bands at 82 k-points, spin-polarised): 1.8 to 3.0 min each on 16 vCPUs (Intel Xeon), summing to 7.3 min.", "Together these used 8.7 vCPU-hours."]}}